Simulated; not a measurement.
{"formula": "Ag3Sn2Si3P6", "space_group": "I-43m", "property": "a calculation that gave no result", "of": {"calculation": "a search for hops in a learned potential", "settings": {"ion": "Ag", "by": "interstitial"}}, "method": {"name": "a search for hops in a learned potential, for the crystal as relaxed in r²SCAN", "program": "UPET 0.3.1, and the DFT code"}, "caution": "The crystal's structure or ground state is in some doubt; see the notes after the results.", "structure": {"cell": {"a": 10.407}, "sites": [["Ag", "12e", 0.1966, 0, 0], ["Sn", "8c", 0.2053, 0.2053, 0.2053], ["Si", "12d", 0.25, 0.5, 0], ["P", "24g", 0.1257, 0.1257, 0.6266]], "relaxed_in": "r²SCAN", "starting_structure": "a measured one from the Crystallography Open Database"}, "ground_state": {"method": "r²SCAN", "program": "dft", "energy_above_hull_meV_per_atom": 0, "magnetic_order": "none"}, "notes_on_the_results": {"notes": ["No barrier is given for interstitial Ag, since the search in the learned potential failed to reach the saddle of a hop that may decide the barrier, and a second search, in PET-OMat, gave no sound path either. So DFT had no sound path to calculate. The search ran in the learned potential PET-MAD, in a supercell of 56 atoms that repeats every 10.4 Å, with the crystal's lattice held. The interstitial and its saddles were then relaxed again in a cell of 224 atoms (18.0 Å), whose energies are given. The potential has no notion of charge. The interstitial can rest in several forms. Form A is at (0.15, 0.15, 0.85), with 3 P at 2.49 Å, 1 Sn at 2.90 Å and 3 Ag at 2.67 Å. Form B, which is 0.39 eV higher, is spread out, with 3 Ag atoms off their sites in place of 2, whose sites span 2.89 Å. Form C, which is 0.40 eV higher, is a pair of Ag atoms 2.57 Å apart that share one Ag site. Form D, which is 0.42 eV higher, is at (0.00, 0.00, 0.00), with 6 Ag at 2.61 Å and 4 Sn at 3.48 to 3.70 Å. Energies are counted from the interstitial's lowest form. The interstitial's lowest hops are one from form C to form C, in which 2 atoms move together, by 0.90 and 0.90 Å, with its saddle at 0.41 eV; one from form C to form C, in which 3 atoms move together, by 1.16, 0.90 and 0.90 Å, at 0.42 eV; one from form B to form C, in which 2 atoms move together, by 1.10 and 0.87 Å, at 0.42 eV; one from form B to form D, in which 3 atoms move together, by 0.89, 0.87 and 0.78 Å, at 0.42 eV; one from form B to form C, in which 4 atoms move together, by 1.19, 0.90, 0.89 and 0.87 Å, at 0.42 eV. Of 45 candidate hops, 14 were followed to a saddle, and 5 of those proved to be several hops in a row. The search dropped 10 of the 45 beforehand, for lying over about 5 eV halfway or for sliding to another resting place. As the potential relaxes them, without DFT, the hops that it followed to a saddle cross the crystal in all three directions at 1.62 eV, which is at best an upper limit. That figure doesn't count as a value. Halfway along, and roughly relaxed by the potential in the smaller cell, one hop whose saddle wasn't reached lies at 0.21 eV. The search broke down there, so that is no result. The search was then repeated with PET-OMat as the potential. As the potential relaxes them, without DFT, the hops that it followed to a saddle cross the crystal in all three directions at 0.85 eV, which is at best an upper limit. That figure doesn't count as a value. Halfway along, and roughly relaxed by the potential in the smaller cell, 2 hops whose saddles weren't reached lie at 0.34 eV (though its saddle is probably over 0.57) and 0.75 eV. The search broke down there, so that is no result. Every barrier, place, length and energy here, but the perfect crystal's, comes from structures that the learned potential relaxed and DFT didn't. Fixed settings of the search for hops, unless a run says otherwise: BFGS relaxes the defect's forms to 0.015 eV/Å or for 150 steps, whichever comes first. Each hop is first relaxed halfway along, in up to 5 of the roomiest ways past the atoms in between. Only hops that may bear on a barrier, and a few more, get a band, by one of those ways. Another way gets one only if its middle lies below that band's top, so a lower way can be missed. A band starts with 5 to 9 images between its ends, and has springs of 1 eV/Å² and the improved tangent. FIRE moves it to 0.3 eV/Å or for 25 steps, and then, with its top image climbing and looser limits for the others, to 0.04 eV/Å or for 80 steps. A band that passes a resting place is split there. A top image that hasn't settled is then moved on its own, by BFGS. A hop is given up if its ends relax to other places, if over 0.12 eV/Å is left on its top image, or if an atom jumps over 2.2 Å between images. In a larger cell BFGS relaxes each form and saddle to 0.01 eV/Å or for 110 steps, with a saddle kept from moving along its unstable mode, or along its band if none is found. It counts as lost there if its fastest atom's distance to one of its 4 nearest neighbours changes by over 0.3 Å. Any band still running 120 minutes into the search is stopped, and so is any relaxation at 180 minutes. Fixed settings of the denser bands in PET-MAD: up to 12 hops that still have no saddle, and may decide the easiest path or the barrier that was asked for, get such bands from two starts, and keep the lower. Those have 7 to 35 images between their ends, whatever number the run has set, and springs of 5 eV/Å². FIRE moves them whole for up to 250 steps, and only then do their top images climb, by BFGS. They are given up 220 minutes into the search, and in this potential the search's other two limits on time are 180 minutes longer than usual. Within one search, any second potential only recalculates the energies, with no atom moved, and its figures aren't given here.", "The remaining notes are on the crystal's structure and ground state.", "In r²SCAN, a gap as narrow as this crystal's is often half the real one, or less."]}, "run_times": {"this_calculation": ["The learned potential PET-MAD, relaxations and nudged elastic bands for an interstitial's hops, then single points of the smaller cell in PET-OMat (57 atoms, at least 14 paths, minima and saddles relaxed again with 225 atoms): 2.0 h on 16 vCPUs (AMD EPYC).", "The learned potential PET-OMat, relaxations and nudged elastic bands for an interstitial's hops, then single points of the smaller cell in PET-MAD (57 atoms, at least 3 paths, minima and saddles relaxed again with 225 atoms): 3.2 min on 16 vCPUs (AMD EPYC).", "Together these used 33 vCPU-hours."]}}